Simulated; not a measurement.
{"formula": "UNiAs2", "space_group": "P4/nmm", "property": "altermagnetism and spin splitting", "method": {"name": "r²SCAN", "program": "dft", "known_error": "Its classing of a given order agreed with a second analysis for all 137 antiferromagnets in our tests, so it is as sure as the calculated order and structure."}, "notes": ["The values leave out spin–orbit coupling.", "The remaining notes are on the crystal's structure and ground state.", "A partly filled 5f shell has several states in r²SCAN, and a calculation can end in one that is up to 0.1 eV per atom above the lowest, with another gap and another ranking of the magnetic orders. In our tests, r²SCAN's volumes for metals with moments on uranium ran from 4% too small to 7% too large.", "The moments on uranium are the spins alone, without the orbital moment, which opposes the spin and is usually as large or larger. The real moments on uranium, and their order, may be quite different, and in many such metals they vanish.", "DFT can miss strong correlation in the 5f bands of uranium, so the real states at the Fermi level may be quite different.", "r²SCAN can give a metal moments that are too large, or that the real one lacks, and can choose the wrong order."], "caution": "The crystal's structure or ground state is in some doubt; see the notes after the results.", "values": {"is_altermagnet": false, "largest_spin_moment_within_a_sphere_μB": 2.18}, "structure": {"origin_choice": 2, "cell": {"a": 3.963, "c": 9.308}, "sites": [["U", "2c", 0.25, 0.25, 0.2538], ["Ni", "2a", 0.75, 0.25, 0], ["As", "2b", 0.75, 0.25, 0.5], ["As", "2c", 0.25, 0.25, 0.8545]], "relaxed_in": "r²SCAN", "starting_structure": "a calculated one from the Materials Project"}, "ground_state": {"method": "r²SCAN", "program": "dft", "energy_above_hull_meV_per_atom": 20, "magnetic_order": "antiferromagnetic"}, "notes_on_the_results": {"notes": ["In the calculated order, spins are parallel out to 3.96 Å, and opposed in all of the U–U pairs at 5.37 Å and in all at 5.49 Å. The real crystal's pattern can be another.", "It isn't an altermagnet, since an inversion takes one spin's atoms to the other's, which makes the two spins' bands the same at every k-point. None of the orders that were searched is one.", "The remaining notes are on the crystal's structure and ground state.", "A distortion to a lower symmetry strains the crystal by up to 0.5%, which is averaged out in the structure that is given."]}}